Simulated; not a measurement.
{"formula": "Ca3Ga2Sn4", "space_group": "C2/m", "property": "relaxed structure and formation energy", "method": {"name": "r²SCAN", "program": "dft", "known_error": "On alloys and other crystals with few anions or none in our tests, it missed measured formation enthalpies by 0.05 eV per atom and volumes by 1.5% on average. Its competing phases and elements may have used any of our builds. Put on one zero, their energies agreed within 0.13 meV per atom in nine of ten, but about one magnetic run in fifty ended in another state."}, "notes": ["A learned potential took the relaxation's first steps, and DFT finished it. No distortion of lower symmetry was looked for, except any that an order of spins or orbitals brings, so the crystal may be unstable against one.", "The values with spin–orbit coupling rest on a further run, with no atom moved. All the others leave it out.", "The hull is built from a list of measured and predicted phases of these elements, in the same method. Most of those were relaxed by a learned potential and then loosely by DFT, which in a few left the potential's cell as it was.", "The states at the Fermi level are averaged over about 0.1 eV.", "A label such as Ca1 counts that element's sites, in the structure's order.", "The formation energy is relative to fcc Ca, α-Ga and grey Sn.", "Our list of phases has no other structure of this formula, so none was compared.", "r²SCAN puts grey tin, the reference for Sn, about 0.1 eV per atom too far below white tin, the metal (against the real difference in Mehl et al., arXiv:2010.07168). So a metal's formation energy can be about 0.1 eV too high for each Sn atom, as our fit to measured intermetallics also finds, with a wide scatter. That changes its energy above the hull only where elemental Sn is a competing phase."], "values": {"formation_energy_eV_per_atom": -0.504, "energy_above_hull_meV_per_atom": 76, "cohesive_energy_eV_per_atom": 3.28, "band_gap_eV": 0.0, "states_at_fermi_level_per_eV_per_atom": 0.21, "unenhanced_sommerfeld_coefficient_mJ_per_K2_per_mol_of_atoms": 0.5, "density_g_per_cm3": 5.02, "volume_Å3_per_atom": 27.02, "magnetic_order": "none", "formation_energy_with_spin_orbit_eV_per_atom": -0.505, "band_gap_with_spin_orbit_eV": 0.0, "states_at_fermi_level_with_spin_orbit_per_eV_per_atom": 0.22, "dimensions_of_bonding": 3, "is_polar": false, "nearest_neighbours_Å": {"Ga–Sn": 2.73, "Ca–Ga": 3.15, "Ca–Sn": 3.23}, "neighbours": {"Ca1": "6 Sn (4 at 3.23 and 2 at 3.39 Å) [octahedron, angles 82 to 98°; 2 more Sn at 3.95 Å]", "Ca2": "3 Ga (2 at 3.15 and 1 at 3.59 Å), 7 Sn at 3.24 to 3.50 Å and 1 Ca at 3.81 Å [1 more Sn at 3.84 Å]", "Ga": "4 Sn (2 at 2.73, 1 at 2.76 and 1 at 2.89 Å), 3 Ca (2 at 3.15 and 1 at 3.59 Å) and 2 Ga at 3.42 Å", "Sn1": "3 Ga (2 at 2.73 and 1 at 2.89 Å) and 5 Ca (2 at 3.35, 1 at 3.39 and 2 at 3.49 Å) [1 more Ca at 3.84 Å]", "Sn2": "1 Ga at 2.76 Å, 2 Sn at 2.89 Å and 5 Ca (2 at 3.23, 1 at 3.24 and 2 at 3.50 Å) [1 more Ca at 3.95 Å]"}, "lowest_mixture_of_other_formulas": [{"formula": "CaGaSn", "space_group": "P6_3/mmc", "share_of_atoms": 0.667, "formation_energy_eV_per_atom": -0.595, "structure_is_from": "the Materials Project"}, {"formula": "CaSn2", "space_group": "R-3m", "share_of_atoms": 0.333, "formation_energy_eV_per_atom": -0.548, "structure_is_by_analogy": true}], "energy_above_that_mixture_meV_per_atom": 76}, "structure": {"cell": {"a": 12.475, "b": 4.421, "c": 9.332, "beta": 109.08}, "sites": [["Ca", "2a", 0, 0, 0], ["Ca", "4i", 0.3767, 0, 0.3144], ["Ga", "4i", 0.2921, 0, 0.6474], ["Sn", "4i", 0.0895, 0, 0.384], ["Sn", "4i", 0.3018, 0, 0.9476]], "relaxed_in": "r²SCAN", "before_relaxation": {"source": "a calculated one from the Alexandria database", "space_group": "C2/m", "cell": {"a": 12.207, "b": 4.531, "c": 9.408, "beta": 108.28}, "sites": [["Ca", "2a", 0, 0, 0], ["Ca", "4i", 0.3749, 0, 0.3112], ["Ga", "4i", 0.2923, 0, 0.6402], ["Sn", "4i", 0.0833, 0, 0.3834], ["Sn", "4i", 0.3007, 0, 0.9431]]}}, "notes_on_the_results": {"notes": ["No moments survive from a start with parallel spins.", "It has no gap, as the valence and conduction bands overlap, by at least 0.47 eV.", "With spin–orbit coupling it has no gap, as the valence and conduction bands overlap by at least 0.46 eV. Without it there is none, as they overlap by at least 0.47 eV. The two overlaps come from different k-points, so a change in them needn't all be the coupling's."]}, "run_times": {"relaxation_and_ground_state": ["The learned potential PET-MAD, first guess at the structure, which DFT may not use (9 atoms): 10 s on 4 vCPUs (Intel Xeon).", "r²SCAN single point, 2 runs (9 atoms): 16 s (36 k-points, spin-polarised) and 16 s (144 k-points, light settings) on 4 vCPUs (AMD EPYC).", "r²SCAN single point, 2 runs (9 atoms): 9 s (144 k-points, spin-polarised, light settings) and 12 s (400 k-points) on 16 vCPUs (AMD EPYC).", "r²SCAN relaxation (9 atoms, 180 k-points, 7 steps): 20 s on 16 vCPUs (AMD EPYC).", "r²SCAN single point with band energies, 3 runs (9 atoms, 225 k-points): from 11 s (bands at 26 k-points) to 21 s (bands at 290 k-points) on 16 vCPUs (AMD EPYC), summing to 46 s.", "r²SCAN single point with density of states (9 atoms, 100 k-points, 800-point k-mesh for the density of states): 25 s on 16 vCPUs (AMD EPYC).", "r²SCAN+SOC single point with density of states (9 atoms, 100 k-points, 800-point k-mesh for the density of states): 44 s on 16 vCPUs (AMD EPYC).", "r²SCAN+SOC single point with band energies (9 atoms, 100 k-points, bands at 14 k-points): 15 s on 16 vCPUs (AMD EPYC).", "Together these used 48 vCPU-minutes."]}}